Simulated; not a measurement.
{"formula": "Na3Pa2NpN6", "space_group": "C2/m", "property": "altermagnetism and spin splitting", "method": {"name": "r²SCAN", "program": "dft", "known_error": "Its classing of a given order agreed with a second analysis for all 137 antiferromagnets in our tests, so it is as sure as the calculated order and structure."}, "notes": ["These values belong to the calculated collinear order, which may well not be the real one, and another order would have others.", "In the calculated order, spins are opposed in all of the Np–Np pairs at 5.99 Å and in none at 6.14 Å. The real crystal's pattern can be another.", "The values leave out spin–orbit coupling.", "The remaining notes are on the crystal's structure and ground state.", "A partly filled 5f shell has several states in r²SCAN, and a calculation can end in one that is up to 0.1 eV per atom above the lowest, with another gap and another ranking of the magnetic orders.", "The moments on neptunium are the spins alone, without the orbital moment, which opposes the spin and is usually as large or larger. The real moments on neptunium, and their order, may be quite different, or they may vanish.", "r²SCAN can choose the wrong magnetic order, or give one to a crystal that really has none."], "caution": "The crystal's structure or ground state is in some doubt; see the notes after the results.", "structure": {"cell": {"a": 6.176, "b": 10.619, "c": 5.988, "beta": 110.38}, "sites": [["Na", "2a", 0, 0, 0], ["Na", "4g", 0, 0.3396, 0], ["Pa", "4h", 0, 0.1655, 0.5], ["Np", "2d", 0, 0.5, 0.5], ["N", "4i", 0.2241, 0, 0.6875], ["N", "8j", 0.223, 0.3374, 0.6808]], "relaxed_in": "r²SCAN", "starting_structure": "a calculated one from the Alexandria database"}, "values": {"is_altermagnet": false, "largest_spin_moment_within_a_sphere_μB": 1.91}, "ground_state": {"method": "r²SCAN", "program": "dft", "energy_above_hull_meV_per_atom": null, "magnetic_order": "antiferromagnetic", "kind_of_order_is_decided_in_this_method": false}, "notes_on_the_results": {"notes": ["It isn't an altermagnet, since a translation takes one spin's atoms to the other's, which makes the two spins' bands the same at every k-point. None of the orders that were searched is one.", "The remaining notes are on the crystal's structure and ground state.", "The magnetic order is undecided, since the lowest states are too close to rank with confidence.", "The gap depends on the order: in r²SCAN and on the same k-points, another state, with a net moment of 2.0 μB per formula unit, has a gap that is 0.13 eV narrower.", "r²SCAN puts the filled 5f levels of neptunium too high and the empty ones too low, so the real gap may be much wider than r²SCAN's. Spin–orbit coupling, which is left out, splits the 5f bands of protactinium and neptunium, and may change the band gap markedly.", "The f electrons can settle in several states here, and a plain start needn't reach the lowest. So after a first relaxation and search of the magnetic orders, the DFT code searched for it, on coarse settings and with no symmetry imposed. The r²SCAN structure and order were then found again, starting from that search's orbitals. A lower state may still exist, as in a larger cell. Each search of the orbitals was also tried with a negligible U, of 10⁻⁶ eV, which can change where it ends. The crystal isn't compared with competing phases, since their orbitals weren't searched in that way. The ground state wasn't run with spin–orbit coupling."]}}